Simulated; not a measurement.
{"formula": "Ta5Cr", "space_group": "C2/m", "property": "magnetic moments under pressure", "method": {"name": "r²SCAN, from cells of slightly less and more volume with the shape and atoms relaxed, at 0 K", "program": "dft", "known_error": "In our tests of r²SCAN on three strongly magnetic metals, the net moment's fall with pressure was within 12% of the measured one in two of them, but three times too small in YFe₂, and in 29 crystals whose d ln m/d ln V was 1 or more, another meta-GGA found no magnetic order in half, and typically differed by a factor of two in the rest."}, "notes": ["The values leave out spin–orbit coupling.", "The remaining notes are on the crystal's structure and ground state.", "r²SCAN puts the magnetic metals Cr, Fe and Co too low in energy beside many of their compounds, so one that has been made can seem unstable, most of all where that element is among its competing phases."], "caution": "The crystal's structure or ground state is in some doubt; see the notes after the results.", "structure": {"cell": {"a": 10.291, "b": 3.207, "c": 6.517, "beta": 108.35}, "sites": [["Ta", "2a", 0, 0, 0], ["Ta", "4i", 0.3372, 0, 0.1804], ["Ta", "4i", 0.3432, 0, 0.6587], ["Cr", "2c", 0, 0, 0.5]], "relaxed_in": "r²SCAN", "starting_structure": "a calculated one from the Alexandria database"}, "values": {"log_moment_slope_with_log_volume": 18.3, "hydrostatic_bulk_modulus_GPa": 199}, "ground_state": {"method": "r²SCAN", "program": "dft", "energy_above_hull_meV_per_atom": 78, "magnetic_order": "antiferromagnetic", "kind_of_order_is_decided_in_this_method": false}, "notes_on_the_results": {"notes": ["With 2% less and more volume (steps of 0.02 in ln V), and the shape and atoms relaxed, in the same magnetic order, the pressure changes by +4.17 and −3.80 GPa, which is a bulk modulus of 199 GPa. Each 1% of volume changes a by 0.33%, b by 0.37% and c by 0.31%, and the angles too.", "The integral of the spin density's size, which is 0.15 μB per atom, changes by −34.02% when squeezed and by +39.30% when stretched, so d ln m/d ln V is 18.33.", "The remaining notes are on the crystal's structure and ground state.", "The magnetic order is undecided, since the lowest states are too close to rank with confidence. DFT often gives a metal weak moments that the real one lacks, so this one's may not be real."]}, "run_times": {"this_property": ["r²SCAN relaxation in a fixed cell, 11 runs (12 atoms, 450 k-points, spin-polarised): from 70 s to 3.0 min (both of those: 4 steps) on 16 vCPUs, summing to 22 min."]}}